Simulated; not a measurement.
{"formula": "GaSe", "space_group": "P6_3mc", "property": "point defect", "of": {"defect": "N on Se's site", "site": ["Se", "2b", "1/3", "2/3", 0.6116]}, "method": {"name": "r²SCAN+rVV10 supercell at one k-point, searched from several starting structures in PBEsol, corrected for its size, and set against HSE06's band edges", "program": "VASP 6.6.1, with our DFT code for the band edges and the permittivity, and pydefect 0.10.1 for the correction", "known_error": "Twenty-four acceptors' levels were 0.26 eV from measured ones on average, and mostly too deep; formation energies were 0.5 eV off for Schottky and Frenkel pairs, nearly all in halides, and a like calculation of neutral oxygen vacancies was 0.8 eV off."}, "notes": ["N₂ is taken as no richer than at 1000 K and 1 bar, and all else is at 0 K.", "Only the nearest neighbours are listed, so longer bonds may be left out.", "The remaining notes are on the crystal's structure and ground state.", "The gap in r²SCAN+rVV10 is typically 20 to 30% too narrow, by our tests."], "caution": "Some of these results are doubtful; see the notes after them.", "values": {"host_band_gap_eV": 1.86, "stable_charges": [0, -1], "transition_levels": [{"charges": "0/-1", "above_valence_band_eV": 0.13, "below_conduction_band_eV": 1.73}], "formation_energy_with_fermi_level_at_valence_band_top_eV": {"0": 2.31, "-1": 2.44}, "formation_energy_with_fermi_level_in_mid_gap_eV": 1.51, "growth_for_these_energies": {"favours_the_defect": "most", "chemical_potentials_from_elements_at_0_K_eV": {"N": -1.43, "Se": -1.35}, "in_equilibrium_with": ["solid GaN from the Materials Project"]}, "unpaired_electrons": {"0": 1, "-1": 0}}, "structure": {"cell": {"a": 3.755, "c": 32.175}, "sites": [["Ga", "2a", 0, 0, 0], ["Ga", "2a", 0, 0, 0.0756], ["Ga", "2b", "1/3", "2/3", 0.2496], ["Ga", "2b", "1/3", "2/3", 0.3252], ["Se", "2a", 0, 0, 0.2137], ["Se", "2a", 0, 0, 0.3612], ["Se", "2b", "1/3", "2/3", 0.464], ["Se", "2b", "1/3", "2/3", 0.6116]], "relaxed_in": "r²SCAN+rVV10", "starting_structure": "a measured one from the Crystallography Open Database"}, "ground_state": {"method": "r²SCAN+rVV10", "program": "our DFT code", "energy_above_hull_meV_per_atom": 0, "magnetic_order": "none"}, "notes_on_the_results": {"notes": ["Charges from +1 to −1 were calculated, in a supercell of 144 atoms whose images lie 11.3 Å apart. There, at one mean-value k-point, away from Γ, VASP relaxed ten defect structures with PBEsol, and then, with r²SCAN+rVV10, the best at each charge that the defect held. A relaxation stops, often at its first step in the second functional, once it is predicted to gain under 4 meV more in the first or 8 meV in the second, and that gain is counted. One that runs out of steps may have up to 50 meV left. The size correction (after Kumagai and Oba) uses a static permittivity taken as 6.0 to 10.3 by axis. In our DFT code's perturbation theory with r²SCAN a polar vibration is too near zero in frequency to fix the permittivity, and that vibration is taken as real and very soft. Of three sites it is on the one that is lowest at a charge of −1, by 0.02 and 0.02 eV in PBEsol. Its other charges were started only there, and on another site its levels may differ. Of the four sites that Se has, only three were calculated.", "Aligned by the mean electrostatic potential, HSE06's valence-band top lies 0.19 eV below r²SCAN+rVV10's, and its conduction-band bottom 0.26 eV above r²SCAN+rVV10's, whose gap is 1.42 eV with the supercell's settings. Unless it is said below, a deep level stays put while those edges move, so its depth changes by that edge's shift.", "At a charge of 0 the hole has a wide orbital made of the band's own states, so that hole's energy is counted from the valence-band top, and moves with it from r²SCAN to HSE06.", "At a charge of −1, it has 3 Ga at 1.92 Å, where Se had 3 Ga at 2.46 Å, and lies 0.5 Å off the site. At a charge of 0, with one unpaired electron, it has 3 Ga at 1.93 Å, where Se had 3 Ga at 2.46 Å, and lies 0.6 Å off the site.", "With the Fermi level at the valence-band top, the formation energy is 2.33 eV at a charge of +1. By these runs that charge is never stable, and in a larger cell the defect may not keep it."]}, "run_times": {"this_property": ["Our DFT code, r²SCAN single point, 2 runs (16 atoms): 11 s (36 k-points) and 18 s (200 k-points) on 4 vCPUs (AMD EPYC).", "Our DFT code, r²SCAN single point with band energies, 2 runs (16 atoms, 36 k-points): 21 s (bands at 42 k-points) and 29 s (bands at 3 k-points) on 4 vCPUs.", "Our DFT code, HSE06 single point with band energies (16 atoms, 49 k-points, bands at 3 k-points): 3.7 min on 16 vCPUs (Intel Xeon).", "Our DFT code, r²SCAN single point with band energies (16 atoms, 64 k-points, bands at 4 k-points): 18 s on 4 vCPUs (Intel Xeon 6975P-C).", "Our DFT code, r²SCAN DFPT Γ-point phonons, permittivity and Born charges with their ground state (16 atoms, 64 k-points, 288-point k-mesh for the density and further k-points of its own for the field's response): 3.0 min on 16 vCPUs (AMD EPYC).", "pydefect, finite-size charge corrections, 10 runs: 2 to 3 s each on 4 vCPUs (Intel Xeon), summing to 28 s.", "Its runs, timed or not, include those on the perfect crystal, and any on an element, but not those behind its hull of competing phases."]}}